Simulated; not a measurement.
{"formula": "Li2Mg2Si4O11", "space_group": "P-1", "property": "Bader charges", "method": {"name": "r²SCAN, with Bader's analysis of the density", "program": "our DFT code", "known_error": "In our tests on over 100 crystals, our DFT code's and VASP's mean charges of an element differed by 0.01 e in the median, and by about 0.3 e at most, in perchlorates, where our DFT code's match a calculation with all the electrons."}, "notes": ["A Bader charge is not an oxidation state: in a salt it's usually smaller, and in an alloy it also counts how the atoms share the space.", "Our own script averages the atoms' charges, and gives any maximum of the density on a bond between two like atoms of a non-metal or metalloid to those atoms.", "The remaining notes are on the crystal's structure and ground state.", "The gap in r²SCAN is typically 20 to 30% too narrow, by our tests."], "structure": {"cell": {"a": 6.881, "b": 7.4, "c": 8.646, "alpha": 99.35, "beta": 101.11, "gamma": 104.73}, "sites": [["Li", "2i", 0.1077, 0.2912, 0.1949], ["Li", "2i", 0.3626, 0.749, 0.8452], ["Mg", "2i", 0.1304, 0.8814, 0.6011], ["Mg", "2i", 0.382, 0.1194, 0.3906], ["Si", "2i", 0.0202, 0.7243, 0.2251], ["Si", "2i", 0.2608, 0.1071, 0.9691], ["Si", "2i", 0.2676, 0.4754, 0.5934], ["Si", "2i", 0.4586, 0.7245, 0.2327], ["O", "2i", 0.0838, 0.9108, 0.3697], ["O", "2i", 0.1006, 0.2381, 0.9425], ["O", "2i", 0.1196, 0.4606, 0.7248], ["O", "2i", 0.1747, 0.3051, 0.4345], ["O", "2i", 0.1779, 0.9046, 0.8417], ["O", "2i", 0.2086, 0.6511, 0.181], ["O", "2i", 0.3188, 0.1149, 0.1569], ["O", "2i", 0.3164, 0.6954, 0.581], ["O", "2i", 0.4364, 0.0845, 0.627], ["O", "2i", 0.4757, 0.2408, 0.9342], ["O", "2i", 0.4806, 0.4537, 0.7043]], "relaxed_in": "r²SCAN", "starting_structure": "a calculated one from the Materials Project"}, "values": {"mean_charges_e": {"Li": 0.91, "Mg": 1.77, "Si": 3.33, "O": -1.7}, "mean_basin_volumes_Å3": {"Li": 3.3, "Mg": 4.9, "Si": 2.8, "O": 16.0}}, "ground_state": {"method": "r²SCAN", "program": "our DFT code", "energy_above_hull_meV_per_atom": 13, "magnetic_order": "none"}, "run_times": {"this_property": ["Our DFT code, r²SCAN single point with Bader charges (38 atoms, 112 k-points): 40 s on 16 vCPUs (AMD EPYC)."]}}